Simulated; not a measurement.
{"formula": "La4NiAg3", "space_group": "P4/mmm", "property": "plasma frequency and Fermi velocity", "method": {"name": "r²SCAN", "program": "The DFT code and BoltzTraP2 26.3.1", "known_error": "In our tests on 28 metals, its plasma frequencies missed the measured ones by 13% in the median and were mostly too high, most of all in the magnets Fe and FeSn, at 1.7 and 2.6 times the measured."}, "notes": ["BoltzTraP2 interpolated the bands from 637 irreducible k-points. The sums over the Fermi surface are at 300 K, without spin–orbit coupling. The plasma frequency is Drude's, unscreened. All electrons are taken to have one mean free path λ, which isn't calculated. Correlations that make electrons heavier are left out."], "structure": {"cell": {"a": 3.699, "c": 15.302}, "sites": [["La", "2g", 0, 0, 0.1075], ["La", "2g", 0, 0, 0.3701], ["Ni", "1c", 0.5, 0.5, 0], ["Ag", "1d", 0.5, 0.5, 0.5], ["Ag", "2h", 0.5, 0.5, 0.242]], "relaxed_in": "r²SCAN", "starting_structure": "a calculated one from the Alexandria database"}, "values": {"plasma_frequency_eV": 4.38, "rms_fermi_velocity_1e5_m_per_s": 4.67, "resistivity_times_mean_free_path_1e-16_ohm_m2": 12.8, "lowest_plasma_frequency_eV": 4.12, "highest_plasma_frequency_eV": 4.51, "resistivity_times_mean_free_path_along_best_axis_1e-16_ohm_m2": 11.7, "resistivity_times_mean_free_path_along_worst_axis_1e-16_ohm_m2": 15.9}, "ground_state": {"method": "r²SCAN", "program": "dft", "energy_above_hull_meV_per_atom": 38, "magnetic_order": "none"}, "notes_on_the_results": {"notes": ["The plasma frequency is 4.51 eV in the ab plane and 4.12 along c, with a root mean square of 4.38. On their own k-mesh, these sums have 0.88 states per eV and atom at the Fermi level.", "The resistivity times λ is 11.7 × 10⁻¹⁶ Ω m² in the ab plane and 15.9 along c, with a harmonic mean of 12.8."]}, "run_times": {"this_property": ["r²SCAN single point with band energies, 2 runs (8 atoms, 256 k-points): 22 s (bands at 45 k-points) and 38 s (bands at 110 k-points) on 4 vCPUs (AMD EPYC).", "r²SCAN single point with band energies, 5 runs (8 atoms, 256 k-points): from 13 s (bands at 255 k-points) to 21 s (bands at 320 k-points) on 16 vCPUs (AMD EPYC), summing to 89 s.", "BoltzTraP2, band interpolation and Boltzmann transport, 4 runs (8 atoms, 7 bands): from 6 s (45 irreducible k-points) to 7 s (637 irreducible k-points) on 4 vCPUs (AMD EPYC), summing to 27 s.", "Together these used 30 vCPU-minutes."]}}